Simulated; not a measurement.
{"formula": "Fr2LiEuBr6", "space_group": "Fm-3m", "property": "Bader charges", "method": {"name": "r²SCAN+rVV10, with Bader's analysis of the density", "program": "our DFT code", "known_error": "In our tests on over 100 crystals, our DFT code's and VASP's mean charges of an element differed by 0.01 e in the median, and by about 0.3 e at most, in perchlorates, where our DFT code's match a calculation with all the electrons."}, "notes": ["A Bader charge is not an oxidation state: in a salt it's usually smaller, and in an alloy it also counts how the atoms share the space.", "Our own script averages the atoms' charges, and gives any maximum of the density on a bond between two like atoms of a non-metal or metalloid to those atoms.", "The values leave out spin–orbit coupling.", "The remaining notes are on the crystal's structure and ground state.", "Nearly all the compounds of Fr from which the hull is built are copies of like elements' compounds, so a missing competing phase is likelier than usual.", "r²SCAN puts Eu's filled 4f levels too high, which narrows the gap of a compound of divalent Eu or closes it, and its volume can be 5% too small. It also binds trivalent Eu too weakly, by about 0.6 eV for each Eu atom beyond its usual error, in our test against measurement.", "Beside the open 4f shell of trivalent Ce, Eu or Yb, the gap in r²SCAN+rVV10 usually opens at the 4f levels, and was 4 to 8 times too narrow in our tests on five oxides.", "r²SCAN+rVV10 can choose the wrong magnetic order, or give one to a crystal that really has none."], "caution": "The crystal's structure or ground state is in some doubt; see the notes after the results.", "values": {"mean_charges_e": {"Fr": 0.87, "Li": 0.91, "Eu": 1.85, "Br": -0.75}, "mean_basin_volumes_Å3": {"Fr": 42.8, "Li": 3.9, "Eu": 17.7, "Br": 39.1}}, "structure": {"cell": {"a": 11.102}, "sites": [["Fr", "8c", 0.25, 0.25, 0.25], ["Li", "4a", 0, 0, 0], ["Eu", "4b", 0.5, 0.5, 0.5], ["Br", "24e", 0.2445, 0, 0]], "relaxed_in": "r²SCAN+rVV10", "starting_structure": "a guess, made by putting other elements into another crystal's structure, with its cell estimated from like compounds, by learned potentials and a fit to DFT's volumes"}, "ground_state": {"method": "r²SCAN+rVV10", "program": "our DFT code", "energy_above_hull_meV_per_atom": 0, "magnetic_order": "antiferromagnetic"}, "notes_on_the_results": {"notes": ["The remaining notes are on the crystal's structure and ground state.", "Its Eu has a moment of about 6 μB, which marks it as trivalent, or nearly so. The real trivalent ion has no moment in its ground state, since its orbital moment, which is left out here, cancels its spin. r²SCAN+rVV10 also puts its one empty majority-spin 4f level at or just above the Fermi level, which closes any real gap or makes it far too narrow.", "The spins lie 7.8 Å or more apart and hardly couple, so they would be paramagnetic at all but the lowest temperatures.", "A distortion to a lower symmetry strains the crystal by up to 1.2%, which is averaged out in the structure that is given."]}, "run_times": {"this_property": ["Our DFT code, r²SCAN+rVV10 single point with Bader charges (20 atoms, 64 k-points, spin-polarised): 2.6 min on 16 vCPUs (Intel Xeon)."]}}